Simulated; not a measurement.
{"material": "amorphous Al₅₂P₂₇B₂₁ oxide", "nominal_atomic_percent": {"Al": 18.77, "B": 7.58, "O": 63.9, "P": 9.75}, "how_its_cells_were_made": "The learned potential PET-MAD-S 1.6 cooled 6 melts of about 100 atoms (starting temperature 3700 to 4100 K) at 100 to 110 K/ps, with its pressure corrected to DFT's, to 45% of their starting temperature, and then to 300 K in a few ps. VASP, in r²SCAN+rVV10 without spin, then relaxed each glass's atoms and volume at 0 K. Springs kept the hot anions from pairing. So fast a quench leaves more disorder than a real glass has, and the composition may really crystallise or unmix.", "cell": "Number 1 of 6. One cell's values scatter about the glass's.", "atoms_in_the_cell": {"Al": 19, "B": 7, "O": 64, "P": 10}, "structure": {"method": "A learned potential's quench, last relaxed in r²SCAN+rVV10 by our DFT code.", "cubic_cell_side_angstrom": 10.822, "positions_angstrom": {"Al": [[4.55, 7.15, 4.02], [4.64, 6.62, 6.61], [0.78, 1.62, 0.62], [9.69, 4.23, 0.86], [9.19, 1.17, 1.71], [0.52, 9.56, 1.23], [5.13, 9.69, 5.88], [10.63, 4.25, 5.76], [8.04, 4.06, 7.2], [7.67, 7.91, 3.68], [4.86, 8.83, 1.92], [3.12, 1.96, 9.31], [9.05, 8.45, 10.24], [0.56, 10.59, 3.81], [9.56, 6.62, 7.66], [0.39, 6.78, 10.48], [1.86, 7.65, 3.49], [5.18, 0.72, 0.84], [0.88, 3.97, 9.61]], "B": [[7.73, 10.34, 5.15], [2.27, 4.97, 4.37], [2.96, 4.58, 8.04], [6.72, 5.68, 5.29], [10.36, 10.78, 9.35], [7.46, 9.99, 0.89], [5.21, 3.3, 0.98]], "O": [[2.31, 0.21, 4.06], [4.07, 10.76, 2.18], [7.5, 6.71, 4.93], [5.63, 4.22, 0.02], [5.49, 7.43, 7.97], [10.5, 7.83, 6.83], [4.27, 8.16, 0.35], [7.78, 6.62, 7.7], [1.72, 2.57, 10.25], [0.24, 5.05, 0.06], [10.43, 0.87, 8.29], [9.65, 9.7, 9.18], [8.62, 2.41, 7.51], [5.96, 7.87, 3.0], [2.1, 7.21, 10.26], [9.61, 4.89, 2.43], [9.27, 3.18, 5.06], [3.67, 5.5, 7.35], [8.1, 4.54, 0.16], [3.95, 3.65, 1.51], [1.62, 9.25, 7.38], [8.34, 0.79, 5.38], [6.8, 9.95, 6.06], [3.31, 9.09, 9.13], [3.51, 8.18, 2.95], [7.38, 8.47, 9.33], [0.12, 9.86, 5.43], [0.7, 6.45, 2.8], [1.72, 4.96, 8.52], [2.33, 0.55, 8.49], [1.65, 7.89, 5.27], [9.82, 6.94, 9.36], [2.27, 3.98, 3.29], [10.62, 1.28, 4.35], [4.0, 10.24, 7.1], [10.1, 2.53, 0.98], [3.47, 3.33, 8.32], [0.27, 0.18, 10.51], [8.07, 9.59, 4.08], [10.58, 8.18, 0.48], [0.93, 9.08, 2.92], [8.03, 0.39, 0.72], [5.87, 2.23, 1.39], [10.73, 0.26, 2.04], [2.99, 6.1, 4.07], [10.11, 5.69, 4.71], [10.19, 3.2, 9.21], [9.16, 7.27, 2.97], [4.77, 10.8, 4.54], [4.26, 1.18, 10.32], [7.01, 4.56, 5.95], [5.32, 5.86, 5.08], [9.62, 4.97, 7.13], [8.12, 8.83, 0.89], [7.04, 4.09, 8.73], [4.47, 8.09, 5.58], [2.04, 1.97, 1.87], [8.47, 1.8, 3.14], [6.58, 6.23, 9.91], [6.05, 10.01, 1.09], [0.25, 2.8, 6.9], [3.9, 2.06, 3.48], [2.18, 9.5, 0.52], [1.51, 4.64, 5.38]], "P": [[9.19, 1.78, 4.5], [2.99, 2.93, 2.51], [6.9, 4.7, 10.09], [0.71, 8.68, 6.15], [2.81, 10.05, 7.99], [6.81, 7.26, 8.67], [10.09, 6.09, 3.26], [2.93, 8.46, 10.54], [3.71, 0.46, 3.59], [10.08, 2.32, 7.94]]}}, "density": {"method": "The volume that VASP's r²SCAN+rVV10 gave after the learned potential's quench.", "known_error": "It was 4% from the measured density (root mean square) in 45 oxide glasses and dense films.", "g_per_cm3": 2.52}, "thermal_conductivity": {"method": "Calculated by the harmonic theory of Allen and Feldman, in r²SCAN+rVV10 without spin, by our plane-wave PAW DFT code. That relaxed the cell's atoms again at its volume, to 0.003 eV/Å, and found its force constants by perturbation theory, at 500 eV and Γ. They were interpolated to 4×4×4 wavevectors, with the long-ranged forces of the Born charges. A mode's diffusivity sums its couplings to the others by the heat flux, and we gave that sum's delta function a Gaussian's standard deviation of 1.6 meV, which is four spacings of the lower half of the modes. The modes have Bose–Einstein statistics, and the structure is frozen at every temperature. Anharmonicity, the long free paths of sound waves, any electrons' heat and a film's interfaces are left out.", "known_error": "It usually reads low, and it failed its check on films. For about 55 bulk oxide glasses at room temperature, it gave a median 0.8 of the measured value, and 0.65 to 1.1 for eight in ten. About a quarter of those were measured as diffusivities, which we multiplied by our own heat capacities. For 19 oxide and nitride films the median was 0.8 too, but that range was 0.5 to 1.6, and it predicted the changes between one laboratory's films no better than assuming none. In–Zn and In–Ga–Zn oxides read 0.45 to 0.75, and no oxide of Hf or Zr could be checked. Other temperatures are nearly unchecked, and the cold values can be much lower still, as Si₃N₄'s was at 100 K.", "at_300_k_w_per_m_k": 0.871, "along_x_y_and_z_at_300_k_w_per_m_k": [0.828, 0.895, 0.889], "by_temperature_w_per_m_k": {"100 K": 0.398, "150 K": 0.573, "200 K": 0.703, "250 K": 0.799, "300 K": 0.871, "400 K": 0.967, "500 K": 1.03, "600 K": 1.06}}, "dielectric_response": {"method": "Perturbation theory in r²SCAN+rVV10 by our DFT code, on a shifted 2×2×2 mesh, with the ions' part from the harmonic modes at Γ. One soft mode can dominate that part in a cell.", "known_error": "These weren't themselves checked against measurements. In 356 oxide cells both constants were a median 2% above those of a method in VASP, whose static constant erred by about 25% against measured oxides. That one was 1.6 to 1.8 times too high for five of nine films with much La or Zr, and only 0.4 to 0.6 of the four highest measured constants, those of Nb₂O₅, SrTa₂O₆, LaLuO₃ and a bismuth borate.", "electronic_dielectric_constant": 2.37, "static_dielectric_constant": 5.25, "mean_born_charges_e": {"Al": 2.77, "B": 2.25, "O": -1.63, "P": 3.57}}, "run_times": ["r²SCAN+rVV10 relaxation, perturbation theory with a field and Allen–Feldman sums in our DFT code (100 atoms): 383 s on 16 vCPUs (AMD EPYC)."]}